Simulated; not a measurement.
{"formula": "Cu2ZrTeSeS", "space_group": "C2/m", "property": "Seebeck coefficient against doping and temperature", "of": {"carriers": "holes"}, "method": {"name": "Boltzmann equation at a constant relaxation time, on HSE06's bands with spin–orbit coupling, as our own script fitted them to its levels and r²SCAN's", "program": "The DFT code and BoltzTraP2 26.3.1", "known_error": "In our tests on 16 doped crystals with gaps under 1 eV in r²SCAN, it missed 66 measured coefficients by 20 μV/K in the median, and nine in ten by under 70. Our checks add no k-points between the lines that a note describes, so a value can occasionally be off by several times what they show, above all where many bands cross near an edge, as in a supercell."}, "notes": ["Each mass is that of one parabolic band with as many holes and the same conductivity or Seebeck coefficient. Those are of the holes alone, and count the undoped crystal's own among them.", "While one sign of carrier conducts, the coefficient depends on how the relaxation time changes with energy, and not on its length. The second set of values has scattering in proportion to the density of states, which in doped crystals missed measurements by more, nearly always falling short, and sometimes had the wrong sign.", "The highest power factor is sought among the dopings of 10¹⁷ to 10²¹ per cm³ that give the coefficient the carriers' own sign, and leave the Fermi level within 0.5 eV of the gap.", "Doping only moves the Fermi level in the static crystal's bands, which is crude at 10²¹ per cm³. Phonon drag and polarons are left out, and whether the crystal can be so doped or so heated isn't calculated.", "The remaining notes are on the crystal's structure and ground state.", "r²SCAN puts Cu's and Ag's filled d levels too high, so such a compound's gap is typically 0.6 to 1.1 eV too narrow, and can close."], "caution": "Some of these results are doubtful; see the notes after them.", "values": {"net_doping_per_cm3": [1e+18, 1e+19, 1e+20, 1e+21], "seebeck_coefficient_microvolt_per_K": {"300 K": [416, 225, 65, null], "600 K": [493, 298, 113, null], "900 K": [347, 335, 150, null]}, "seebeck_coefficient_with_scattering_by_density_of_states_microvolt_per_K": {"300 K": [365, 179, 51, null], "600 K": [455, 262, 87, null], "900 K": [402, 301, 114, null]}, "seebeck_coefficient_by_axis_microvolt_per_K": {"best conducting": {"300 K": [418, 226, 65, null], "600 K": [493, 298, 110, null], "900 K": [354, 331, 143, null]}, "second": {"300 K": [415, 224, 67, null], "600 K": [498, 302, 121, null], "900 K": [444, 351, 169, null]}, "third": {"300 K": [387, 194, 50, null], "600 K": [449, 273, 107, null], "900 K": [-214, 289, 162, null]}}, "conductivity_over_relaxation_time_1e18_per_ohm_m_s": {"300 K": [0.095, 0.94, 8.5, null], "600 K": [0.088, 0.87, 7.9, null], "900 K": [0.15, 0.8, 7.2, null]}, "conductivity_over_relaxation_time_by_axis_1e18_per_ohm_m_s": {"best conducting": {"300 K": [0.21, 2.1, 19, null], "600 K": [0.2, 2.0, 18, null], "900 K": [0.33, 1.8, 16, null]}, "second": {"300 K": [0.066, 0.65, 5.9, null], "600 K": [0.061, 0.6, 5.6, null], "900 K": [0.098, 0.57, 5.3, null]}, "third": {"300 K": [0.0084, 0.078, 0.46, null], "600 K": [0.0061, 0.058, 0.43, null], "900 K": [0.021, 0.051, 0.42, null]}}, "undoped_seebeck_coefficient_microvolt_per_K": {"300 K": 551, "600 K": 298, "900 K": 216}, "undoped_seebeck_coefficient_with_scattering_by_density_of_states_microvolt_per_K": {"300 K": 905, "600 K": 498, "900 K": 365}, "undoped_seebeck_coefficient_by_axis_microvolt_per_K": {"best conducting": {"300 K": 608, "600 K": 331, "900 K": 231}, "second": {"300 K": 923, "600 K": 519, "900 K": 396}, "third": {"300 K": -750, "600 K": -514, "900 K": -393}}, "undoped_conductivity_over_relaxation_time_1e18_per_ohm_m_s": {"300 K": 3e-06, "600 K": 0.0068, "900 K": 0.11}, "undoped_conductivity_over_relaxation_time_by_axis_1e18_per_ohm_m_s": {"best conducting": {"300 K": 6.5e-06, "600 K": 0.015, "900 K": 0.24}, "second": {"300 K": 1.7e-06, "600 K": 0.004, "900 K": 0.066}, "third": {"300 K": 7.8e-07, "600 K": 0.0017, "900 K": 0.026}}, "undoped_carriers_of_each_sign_per_cm3": {"300 K": 23000000000000.0, "600 K": 5.6e+16, "900 K": 1e+18}, "fermi_level_below_the_valence_band_top_eV": {"300 K": [-0.06, 0.01, 0.13, null], "600 K": [-0.17, -0.05, 0.12, null], "900 K": [-0.27, -0.13, 0.09, null]}, "conductivity_mass_in_electron_masses": {"300 K": [0.3, 0.3, 0.33, null], "600 K": [0.32, 0.32, 0.36, null], "900 K": [0.36, 0.36, 0.39, null]}, "seebeck_mass_in_electron_masses": {"300 K": [0.55, 0.55, 0.48, null], "600 K": [0.51, 0.5, 0.45, null], "900 K": [0.47, 0.47, 0.44, null]}, "highest_power_factor_over_relaxation_time_1e10_W_per_m_K2_s": {"300 K": 5.7, "600 K": 12, "900 K": 16}, "doping_at_that_power_factor_per_cm3": {"300 K": 3e+19, "600 K": 5e+19, "900 K": 8e+19}, "seebeck_coefficient_at_that_power_factor_microvolt_per_K": {"300 K": 144, "600 K": 169, "900 K": 171}, "gap_of_these_bands_eV": 0.7}, "structure": {"cell": {"a": 19.474, "b": 3.951, "c": 7.251, "beta": 99.82}, "sites": [["Cu", "4i", 0.0435, 0, 0.1631], ["Cu", "4i", 0.289, 0, 0.5767], ["Zr", "4i", 0.3622, 0, 0.9545], ["Te", "4i", 0.2511, 0, 0.2196], ["Se", "4i", 0.4162, 0, 0.6553], ["S", "4i", 0.0787, 0, 0.869]], "relaxed_in": "r²SCAN", "starting_structure": "a calculated one from the Open Quantum Materials Database"}, "ground_state": {"method": "r²SCAN", "program": "dft", "energy_above_hull_meV_per_atom": 33, "magnetic_order": "none"}, "notes_on_the_results": {"notes": ["The bands are r²SCAN's, corrected by a fit to HSE06's own levels at 36 k-points. Near the edges the fit misses a point that is left out of it by about 3 meV, on average.", "The bands have a gap of 0.70 eV, against a gap of 0.29 eV in r²SCAN with spin–orbit coupling. HSE06 was made self-consistent on a thin k-mesh, which can widen a narrow gap by about 0.05 eV.", "Within 0.3 eV of their top, the valence bands have maxima at Γ (one valley).", "The sums count the calculated bands' states within 1.2 eV of the band edges, with BoltzTraP2's limit on the Fermi function's argument (fd._FD_XMAX) set to 60. For the second set, our script finds the mean squared velocity at each energy in bins of 0.005 meV, on up to eight randomly shifted k-meshes.", "BoltzTraP2 interpolated the bands from 2,634 k-points that symmetry leaves distinct, and misses further points near the edges by about 1 meV. The crystal's lattice planes lie up to 9.6 Å apart, so each k-point near a band edge was put on a line of 16 across the zone, at right angles to those planes. As a check, the sums were repeated with lines of half as many, and with a Fourier series that is smoother from one line to the next, each time with other random shifts. That changes the given tables of Seebeck coefficients and conductivities by 3% or less, with a coefficient's size taken as at least 86 μV/K and at most 500.", "The undoped crystal's own electrons and holes change the coefficient by 10 μV/K or more up to 10¹⁸ per cm³ at 900 K, and the second set's often at heavier doping and lower temperature too. Those values hang on the gap, and on giving electrons and holes the same relaxation time.", "The undoped values hang on the gap, and the coefficient above all on the assumption that electrons and holes have the same relaxation time. At 300 and 600 K they hold only for a perfect crystal, since a real one's defects can outnumber so few carriers.", "A null Seebeck coefficient at one doping is where the Fermi level would lie over 0.5 eV beyond the gap, which wasn't calculated.", "The values without an axis are for grains of all orientations side by side. In so low a symmetry the axes are the conductivity's principal ones, which are found anew at each doping and temperature. It can conduct under 5% as well along the third as it does at best, so the coefficient there is of little use, and a few carriers of the other sign can set it."]}, "run_times": {"this_property": ["r²SCAN+SOC single point with band energies, 12 runs (12 atoms, 80 k-points): from 16 s (bands at 6 k-points) to 57 s (bands at 48 k-points) on 16 vCPUs, summing to 7.5 min.", "Gaussian-process model of a hybrid's correction to the bands, 3 runs: 2 s each on 4 vCPUs (AMD EPYC), summing to 6 s.", "HSE06+SOC single point with band energies, 3 runs (12 atoms, 15 k-points, light settings): from 52 s (bands at 9 k-points) to 2.7 min (bands at 12 k-points) on 32 vCPUs, summing to 4.5 min.", "r²SCAN+SOC single point with band energies, 24 runs (12 atoms, 80 k-points): from 53 s to 3.7 min (both of those: bands at 87 k-points) on 16 vCPUs (Intel Xeon), summing to 40 min.", "BoltzTraP2, band interpolation and Boltzmann transport (12 atoms, 8 bands, 2,634 irreducible k-points): 1.8 min on 16 vCPUs (Intel Xeon).", "BoltzTraP2, band interpolation and Boltzmann transport, 2 runs (12 atoms, 8 bands): 45 s (1,328 irreducible k-points) and 78 s (2,634 irreducible k-points) on 4 vCPUs.", "BoltzTraP2, band interpolation and search for valleys (12 atoms, 8 bands, 551 irreducible k-points): 14 s on 4 vCPUs (Intel Xeon).", "Together these used 16 vCPU-hours."]}}